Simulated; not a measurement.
{"formula": "Ba3Sn2Sb4", "space_group": "C2/c", "property": "Mössbauer parameters", "of": {"nucleus": "119Sn"}, "method": {"name": "r²SCAN+rVV10", "program": "dft", "known_error": "In our tests its isomer shifts missed 27 measured ones by 0.12 mm/s on average, and its splittings were typically a quarter off, and too large for tin(II)."}, "notes": ["The parameters are for atoms at rest. Velocities are for the γ ray of 23.87 keV. The splitting has the sign of eQVzz, for the excited level's tabulated quadrupole moment Q of −132 mb (Stone, IAEA, INDC(NDS)-0833, 2021).", "The isomer shift is against CaSnO₃ or SnO₂, from the density at the nucleus by a straight line that is fitted to the measured shifts of 27 sites. How well it ranks similar crystals hasn't been tested.", "Spin–orbit coupling is left out, which can move the gradients at and beside Sn and Sb. In our tests it moved some heavy elements' by next to nothing, and Bi's in Bi₂Se₃ by over half."], "caution": "The crystal's structure or ground state is in some doubt; see the notes after the results.", "structure": {"cell": {"a": 10.497, "b": 19.162, "c": 8.295, "beta": 122.04}, "sites": [["Ba", "4e", 0, 0.0656, 0.25], ["Ba", "4e", 0, 0.3169, 0.25], ["Ba", "4e", 0, 0.5626, 0.25], ["Sn", "8f", 0.1581, 0.1754, 0.8454], ["Sb", "8f", 0.2458, 0.4428, 0.2522], ["Sb", "8f", 0.2459, 0.3053, 0.7615]], "relaxed_in": "r²SCAN+rVV10", "starting_structure": "a guess, made by putting other elements into another crystal's structure, and relaxing or resizing it with learned potentials"}, "values": {"sites": {"Sn": {"isomer_shift_mm_per_s": 2.03, "quadrupole_splitting_mm_per_s": 0.69, "Vzz_1e21_V_per_m2": -7.99, "asymmetry": 0.5, "Vzz_axis": "at 36° to its shortest bond (to Sb)"}}}, "ground_state": {"method": "r²SCAN+rVV10", "program": "dft", "energy_above_hull_meV_per_atom": 5, "magnetic_order": "none"}, "notes_on_the_results": {"notes": ["By Löwdin's projections, Sn's valence shell holds 1.38 s and 2.41 p electrons, of which the p orbital along the axis of Vzz holds 0.86 electrons, and the two across it 0.78 each on average. These counts move charge from anions to cations, so they compare only between sites with like neighbours, and to about 0.03 electron. In our tests an imbalance of under 0.2 electron followed the gradient poorly. In a few test crystals an s electron was worth about +3.6 mm/s of shift, and a p electron −0.4.", "The remaining notes are on the crystal's structure and ground state.", "Learned potentials relaxed some other structures of this formula and put them higher, and DFT didn't calculate them, so one may still be lower.", "In r²SCAN+rVV10, a gap as narrow as this crystal's is often half the real one, or less."]}, "run_times": {"this_property": ["r²SCAN+rVV10 single point with electric field gradients (18 atoms, 60 k-points): 20 s on 16 vCPUs (AMD EPYC).", "r²SCAN+rVV10 single point (18 atoms, 60 k-points): 30 s on 16 vCPUs (AMD EPYC).", "Together these used 13 vCPU-minutes."]}}